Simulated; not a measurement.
{"material": "β-Al₀.₂₅Ga₁.₇₅O₃/β-Al₁.₂₅In₀.₂₅Ga₀.₅O₃ on β-Al₀.₂₅Ga₁.₇₅O₃(010)", "family": "junctions of β-Ga₂O₃'s alloys", "design": {"substrate": "beta-Al0.25Ga1.75O3", "face": "010", "first": "beta-Al0.25Ga1.75O3", "second": "beta-Al1.25In0.25Ga0.5O3"}, "junction": "β-Al₀.₂₅Ga₁.₇₅O₃/β-Al₁.₂₅In₀.₂₅Ga₀.₅O₃ on β-Al₀.₂₅Ga₁.₇₅O₃(010)", "structure": "β-gallia", "substrate": "β-Al₀.₂₅Ga₁.₇₅O₃", "face": "(010)", "method": {"program": "dft", "version": "0.2.0 for most permittivities and relaxations of superlattices", "settings": "PAW at 520 eV. Each layer is relaxed in r²SCAN as a strained bulk crystal. Its band edges are those of a dielectric-dependent hybrid, which is PBE0 with its share of exact exchange set once to the inverse of the layer's electronic permittivity in r²SCAN. r²SCAN adds the shifts from a finer k-mesh and from spin–orbit coupling. The potentials at the atoms of an r²SCAN superlattice line up the two layers, whose middles are held while the interfaces relax, and the barriers are the mean of its two interfaces'."}, "check_against_measurements": {"summary": "The barrier for electrons was compared with 10 measured junctions of β-(Al,Ga)₂O₃ on β-Ga₂O₃ (Bhuiyan et al., 2020, 2021 and 2023; Wakabayashi et al., 2018), each a valence offset from photoemission plus measured gaps, with up to 52% Al, which was rounded to eighths. Its mean error was 0.07 eV in a value and 0.12 eV in a change between two junctions, but nine of the ten come from one laboratory and are uncertain by 0.15 to 0.2 eV, and four are on (100), which isn't offered here since its calculated value depends by up to 0.2 eV on where the alloy's cell is cut. The barrier for holes, on which the type of alignment rests, failed its check, and the face's effect, alloys with In or more Al, other substrates and the gaps are unchecked.", "properties": {"barrier for electrons": {"bar": "met", "least_change_taken_as_resolved": "0.2 eV"}}, "failed": {"barrier for holes": "an error in a change of 0.133 eV, against a bar of 0.06 and 0.125 for predicting no change"}}, "warnings": "An alloy is one small ordered cell, the interfaces are undoped, and the atoms don't vibrate. Whether a layer could be grown, or would relax its strain, separate or take another structure, is untested.", "definitions": "The barrier for electrons is the second layer's conduction edge less the first's, and that for holes is the first's valence edge less the second's. Of the four methods, the last is the result, and the only one that the check against measurements speaks of. The substrate only sets the lattice in the plane. Strain is positive under tension, against a lattice that in an alloy is interpolated linearly between calculated ones.", "barriers_from_the_first_layer_into_the_second_eV": {"r²SCAN": {"electrons": 0.461, "holes": -0.071}, "HSE06": {"electrons": 0.39, "holes": -0.044}, "dielectric-dependent hybrid": {"electrons": 0.494, "holes": 0.162}, "that hybrid with spin–orbit coupling": {"electrons": 0.494, "holes": 0.161}}, "calculated_alignment": "straddling (type I)", "layers": [{"material": "β-Al₀.₂₅Ga₁.₇₅O₃", "is_an_ordered_model_of_an_alloy": true, "strains_along_the_cell_vectors_in_the_plane_percent": [0.0, 0.0], "principal_strains_in_the_plane_percent": [0.0, 0.0], "strain_along_the_growth_percent": -0.18, "mean_bonds_A": {"Al–O": 1.942, "Ga–O": 1.993, "Ga–O in tetrahedra": 1.843}, "electronic_permittivity_r2scan": 3.66, "share_of_exact_exchange": 0.273, "orbitals_of_the_edges_r2scan": {"valence": {"O 2p": 0.985, "Ga 4p": 0.005, "Ga 3d": 0.006}, "conduction": {"O 2s": 0.314, "O 2p": 0.026, "Al 3s": 0.039, "Ga 4s": 0.607, "Ga 4p": 0.013}}, "gap_eV": {"r²SCAN": 3.211, "HSE06": 4.351, "dielectric-dependent hybrid": 5.309, "that hybrid with spin–orbit coupling": 5.31}, "structure_before_relaxing_A": {"symbols": ["O", "O", "O", "O", "O", "O", "O", "O", "O", "O", "O", "O", "Al", "Ga", "Ga", "Ga", "Ga", "Ga", "Ga", "Ga"], "cell": [[5.785, 0.0, 0.0], [-2.9179, 11.843862, 0.0], [0.0, 0.0, 3.023]], "positions": [[0.154896, 1.954237, 0.0], [2.752158, 2.048988, 0.0], [0.039466, 5.874555, 0.0], [2.827633, 5.969306, 0.0], [0.114941, 9.794874, 0.0], [2.712203, 9.889625, 0.0], [4.286583, 0.047375, 1.5115], [1.573892, 3.872943, 1.5115], [4.171153, 3.967694, 1.5115], [-1.304054, 7.876168, 1.5115], [1.293208, 7.970919, 1.5115], [-1.419484, 11.796486, 1.5115], [2.976424, 4.026913, 0.0], [-0.109324, 7.816949, 0.0], [1.349626, 1.895018, 1.5115], [1.517474, 9.948844, 1.5115], [4.336464, 1.065948, 0.0], [-1.469364, 10.777914, 0.0], [-0.010414, 4.855983, 1.5115], [2.877514, 6.987878, 1.5115]]}, "structure_after_relaxing_A": {"symbols": ["O", "O", "O", "O", "O", "O", "O", "O", "O", "O", "O", "O", "Al", "Ga", "Ga", "Ga", "Ga", "Ga", "Ga", "Ga"], "cell": [[5.785, 0.0, 0.0], [-2.9179, 11.843862, 0.0], [0.0, 0.0, 3.017484]], "positions": [[0.157082, 1.990999, 0.0], [2.77587, 2.116999, 0.0], [0.026928, 5.853687, 0.0], [2.831387, 5.894978, 0.0], [0.114387, 9.785463, 0.0], [2.722528, 9.902598, 0.0], [4.29579, 0.057468, 1.508742], [1.608932, 3.893944, 1.508742], [4.114843, 3.992403, 1.508742], [-1.323788, 7.848258, 1.508742], [1.297678, 7.954128, 1.508742], [-1.413045, 11.827394, 1.508742], [2.962351, 4.040322, 0.0], [-0.109235, 7.778723, 0.0], [1.374997, 1.91109, 1.508742], [1.513877, 9.958215, 1.508742], [4.33982, 1.100389, 0.0], [-1.459147, 10.781283, 0.0], [-0.02691, 4.808947, 1.508742], [2.86665, 6.941329, 1.508742]]}}, {"material": "β-Al₁.₂₅In₀.₂₅Ga₀.₅O₃", "is_an_ordered_model_of_an_alloy": true, "strains_along_the_cell_vectors_in_the_plane_percent": [0.73, 0.34], "principal_strains_in_the_plane_percent": [0.07, 0.84], "strain_along_the_growth_percent": -0.34, "mean_bonds_A": {"In–O": 2.129, "Al–O": 1.952, "Al–O in tetrahedra": 1.785, "Ga–O in tetrahedra": 1.839}, "electronic_permittivity_r2scan": 3.31, "share_of_exact_exchange": 0.302, "orbitals_of_the_edges_r2scan": {"valence": {"O 2p": 0.978, "Al 3p": 0.013}, "conduction": {"O 2s": 0.276, "O 2p": 0.115, "In 5s": 0.18, "In 5p": 0.007, "Al 3s": 0.152, "Al 3p": 0.015, "Ga 4s": 0.25}}, "gap_eV": {"r²SCAN": 3.601, "HSE06": 4.696, "dielectric-dependent hybrid": 5.965, "that hybrid with spin–orbit coupling": 5.965}, "structure_before_relaxing_A": {"symbols": ["O", "O", "O", "O", "O", "O", "O", "O", "O", "O", "O", "O", "In", "Al", "Al", "Al", "Al", "Al", "Ga", "Ga"], "cell": [[5.785, 0.0, 0.0], [-2.9179, 11.843862, 0.0], [0.0, 0.0, 2.99681]], "positions": [[0.154896, 1.954237, 0.0], [2.752158, 2.048988, 0.0], [0.039466, 5.874555, 0.0], [2.827633, 5.969306, 0.0], [0.114941, 9.794874, 0.0], [2.712203, 9.889625, 0.0], [4.286583, 0.047375, 1.498405], [1.573892, 3.872943, 1.498405], [4.171153, 3.967694, 1.498405], [-1.304054, 7.876168, 1.498405], [1.293208, 7.970919, 1.498405], [-1.419484, 11.796486, 1.498405], [2.976424, 4.026913, 0.0], [-0.109324, 7.816949, 0.0], [1.349626, 1.895018, 1.498405], [1.517474, 9.948844, 1.498405], [4.336464, 1.065948, 0.0], [-1.469364, 10.777914, 0.0], [-0.010414, 4.855983, 1.498405], [2.877514, 6.987878, 1.498405]]}, "structure_after_relaxing_A": {"symbols": ["O", "O", "O", "O", "O", "O", "O", "O", "O", "O", "O", "O", "In", "Al", "Al", "Al", "Al", "Al", "Ga", "Ga"], "cell": [[5.785, 0.0, 0.0], [-2.9179, 11.843862, 0.0], [0.0, 0.0, 2.994796]], "positions": [[0.131343, 1.698733, 0.0], [2.702683, 1.826393, -0.0], [0.103911, 6.037183, 0.0], [2.863995, 6.146918, 0.0], [0.091547, 9.841936, 0.0], [2.675088, 9.962293, 0.0], [4.259897, 0.017363, 1.497398], [1.427371, 3.71538, 1.497398], [4.36467, 3.918893, 1.497398], [-1.204866, 7.962797, 1.497398], [1.28476, 8.112697, 1.497398], [-1.460113, 11.672566, 1.497398], [2.94779, 4.014242, 0.0], [-0.046363, 7.925253, 0.0], [1.284866, 1.698968, 1.497398], [1.482055, 10.021408, 1.497398], [4.298935, 0.960659, -0.0], [-1.499795, 10.73519, -0.0], [0.045089, 4.967505, 1.497398], [2.918134, 7.202242, 1.497398]]}}], "superlattice": {"thicknesses_A": {"β-Al₀.₂₅Ga₁.₇₅O₃": 10.6, "β-Al₁.₂₅In₀.₂₅Ga₀.₅O₃": 10.5}, "atoms_held": [2, 5, 9, 12, 16, 19, 22, 25, 29, 32, 36, 39, 44, 47, 50, 53, 58, 61, 64, 67, 71, 74, 78, 81, 85, 88, 93, 96, 100, 103, 107, 110, 113, 116, 121, 124, 127, 130, 135, 138], "structure_before_relaxing_A": {"symbols": ["O", "O", "O", "O", "O", "O", "O", "O", "O", "O", "O", "O", "O", "O", "O", "O", "O", "O", "O", "O", "O", "O", "O", "O", "O", "O", "O", "O", "O", "O", "O", "O", "O", "O", "O", "O", "O", "O", "O", "O", "O", "O", "Al", "Al", "Al", "Al", "Ga", "Ga", "Ga", "Ga", "Ga", "Ga", "Ga", "Ga", "Ga", "Ga", "Ga", "Ga", "Ga", "Ga", "Ga", "Ga", "Ga", "Ga", "Ga", "Ga", "Ga", "Ga", "Ga", "Ga", "O", "O", "O", "O", "O", "O", "O", "O", "O", "O", "O", "O", "O", "O", "O", "O", "O", "O", "O", "O", "O", "O", "O", "O", "O", "O", "O", "O", "O", "O", "O", "O", "O", "O", "O", "O", "O", "O", "O", "O", "O", "O", "In", "In", "In", "Al", "Al", "Al", "Al", "Al", "Al", "Al", "Al", "Al", "Al", "Al", "Al", "Al", "Al", "Al", "Al", "Al", "Al", "Ga", "Ga", "Ga", "Ga", "Ga", "Ga", "Ga"], "cell": [[5.785, 0.0, 0.0], [-2.9179, 11.843862, 0.0], [0.0, 0.0, 21.04298]], "positions": [[0.157082, 1.990999, 0.0], [0.157082, 1.990999, 3.017484], [0.157082, 1.990999, 6.034968], [0.157082, 1.990999, 9.052452], [2.77587, 2.116999, 3.017484], [2.77587, 2.116999, 6.034968], [2.77587, 2.116999, 9.052452], [0.026928, 5.853687, 0.0], [0.026928, 5.853687, 3.017484], [0.026928, 5.853687, 6.034968], [0.026928, 5.853687, 9.052452], [2.831387, 5.894978, 3.017484], [2.831387, 5.894978, 6.034968], [2.831387, 5.894978, 9.052452], [0.114387, 9.785463, 0.0], [0.114387, 9.785463, 3.017484], [0.114387, 9.785463, 6.034968], [0.114387, 9.785463, 9.052452], [2.722528, 9.902598, 3.017484], [2.722528, 9.902598, 6.034968], [2.722528, 9.902598, 9.052452], [4.29579, 0.057468, 1.508742], [4.29579, 0.057468, 4.526226], [4.29579, 0.057468, 7.54371], [1.608932, 3.893944, 1.508742], [1.608932, 3.893944, 4.526226], [1.608932, 3.893944, 7.54371], [1.608932, 3.893944, 10.561194], [4.114843, 3.992403, 1.508742], [4.114843, 3.992403, 4.526226], [4.114843, 3.992403, 7.54371], [-1.323788, 7.848258, 1.508742], [-1.323788, 7.848258, 4.526226], [-1.323788, 7.848258, 7.54371], [-1.323788, 7.848258, 10.561194], [1.297678, 7.954128, 1.508742], [1.297678, 7.954128, 4.526226], [1.297678, 7.954128, 7.54371], [-1.413045, 11.827394, 1.508742], [-1.413045, 11.827394, 4.526226], [-1.413045, 11.827394, 7.54371], [-1.413045, 11.827394, 10.561194], [2.962351, 4.040322, 0.0], [2.962351, 4.040322, 3.017484], [2.962351, 4.040322, 6.034968], [2.962351, 4.040322, 9.052452], [-0.109235, 7.778723, 3.017484], [-0.109235, 7.778723, 6.034968], [-0.109235, 7.778723, 9.052452], [1.374997, 1.91109, 1.508742], [1.374997, 1.91109, 4.526226], [1.374997, 1.91109, 7.54371], [1.513877, 9.958215, 1.508742], [1.513877, 9.958215, 4.526226], [1.513877, 9.958215, 7.54371], [1.513877, 9.958215, 10.561194], [4.33982, 1.100389, 0.0], [4.33982, 1.100389, 3.017484], [4.33982, 1.100389, 6.034968], [4.33982, 1.100389, 9.052452], [-1.459147, 10.781283, 3.017484], [-1.459147, 10.781283, 6.034968], [-1.459147, 10.781283, 9.052452], [-0.02691, 4.808947, 1.508742], [-0.02691, 4.808947, 4.526226], [-0.02691, 4.808947, 7.54371], [2.86665, 6.941329, 1.508742], [2.86665, 6.941329, 4.526226], [2.86665, 6.941329, 7.54371], [2.86665, 6.941329, 10.561194], [0.131343, 1.698733, 12.058592], [0.131343, 1.698733, 15.053388], [0.131343, 1.698733, 18.048184], [2.702683, 1.826393, 12.058592], [2.702683, 1.826393, 15.053388], [2.702683, 1.826393, 18.048184], [2.702683, 1.826393, 0.0], [0.103911, 6.037183, 12.058592], [0.103911, 6.037183, 15.053388], [0.103911, 6.037183, 18.048184], [2.863995, 6.146918, 12.058592], [2.863995, 6.146918, 15.053388], [2.863995, 6.146918, 18.048184], [2.863995, 6.146918, 0.0], [0.091547, 9.841936, 12.058592], [0.091547, 9.841936, 15.053388], [0.091547, 9.841936, 18.048184], [2.675088, 9.962293, 12.058592], [2.675088, 9.962293, 15.053388], [2.675088, 9.962293, 18.048184], [2.675088, 9.962293, 0.0], [4.259897, 0.017363, 10.561194], [4.259897, 0.017363, 13.55599], [4.259897, 0.017363, 16.550786], [4.259897, 0.017363, 19.545582], [1.427371, 3.71538, 13.55599], [1.427371, 3.71538, 16.550786], [1.427371, 3.71538, 19.545582], [4.36467, 3.918893, 10.561194], [4.36467, 3.918893, 13.55599], [4.36467, 3.918893, 16.550786], [4.36467, 3.918893, 19.545582], [-1.204866, 7.962797, 13.55599], [-1.204866, 7.962797, 16.550786], [-1.204866, 7.962797, 19.545582], [1.28476, 8.112697, 10.561194], [1.28476, 8.112697, 13.55599], [1.28476, 8.112697, 16.550786], [1.28476, 8.112697, 19.545582], [-1.460113, 11.672566, 13.55599], [-1.460113, 11.672566, 16.550786], [-1.460113, 11.672566, 19.545582], [2.94779, 4.014242, 12.058592], [2.94779, 4.014242, 15.053388], [2.94779, 4.014242, 18.048184], [-0.046363, 7.925253, 12.058592], [-0.046363, 7.925253, 15.053388], [-0.046363, 7.925253, 18.048184], [-0.046363, 7.925253, 0.0], [1.284866, 1.698968, 10.561194], [1.284866, 1.698968, 13.55599], [1.284866, 1.698968, 16.550786], [1.284866, 1.698968, 19.545582], [1.482055, 10.021408, 13.55599], [1.482055, 10.021408, 16.550786], [1.482055, 10.021408, 19.545582], [4.298935, 0.960659, 12.058592], [4.298935, 0.960659, 15.053388], [4.298935, 0.960659, 18.048184], [-1.499795, 10.73519, 12.058592], [-1.499795, 10.73519, 15.053388], [-1.499795, 10.73519, 18.048184], [-1.499795, 10.73519, 0.0], [0.045089, 4.967505, 10.561194], [0.045089, 4.967505, 13.55599], [0.045089, 4.967505, 16.550786], [0.045089, 4.967505, 19.545582], [2.918134, 7.202242, 13.55599], [2.918134, 7.202242, 16.550786], [2.918134, 7.202242, 19.545582]]}, "structure_after_relaxing_A": {"symbols": ["O", "O", "O", "O", "O", "O", "O", "O", "O", "O", "O", "O", "O", "O", "O", "O", "O", "O", "O", "O", "O", "O", "O", "O", "O", "O", "O", "O", "O", "O", "O", "O", "O", "O", "O", "O", "O", "O", "O", "O", "O", "O", "Al", "Al", "Al", "Al", "Ga", "Ga", "Ga", "Ga", "Ga", "Ga", "Ga", "Ga", "Ga", "Ga", "Ga", "Ga", "Ga", "Ga", "Ga", "Ga", "Ga", "Ga", "Ga", "Ga", "Ga", "Ga", "Ga", "Ga", "O", "O", "O", "O", "O", "O", "O", "O", "O", "O", "O", "O", "O", "O", "O", "O", "O", "O", "O", "O", "O", "O", "O", "O", "O", "O", "O", "O", "O", "O", "O", "O", "O", "O", "O", "O", "O", "O", "O", "O", "O", "O", "In", "In", "In", "Al", "Al", "Al", "Al", "Al", "Al", "Al", "Al", "Al", "Al", "Al", "Al", "Al", "Al", "Al", "Al", "Al", "Al", "Ga", "Ga", "Ga", "Ga", "Ga", "Ga", "Ga"], "cell": [[5.785, 0.0, 0.0], [-2.9179, 11.843862, 0.0], [0.0, 0.0, 21.04298]], "positions": [[0.182664, 1.850978, -0.063008], [0.168322, 1.954068, 2.995325], [0.157082, 1.990999, 6.034968], [0.200044, 1.860045, 9.113344], [2.768628, 2.109127, 3.001642], [2.77587, 2.116999, 6.034968], [2.749044, 2.067988, 9.086119], [0.053411, 5.984917, 0.039327], [0.02881, 5.873149, 3.023996], [0.026928, 5.853687, 6.034968], [0.056997, 5.919874, 9.015228], [2.826288, 5.911927, 3.002379], [2.831387, 5.894978, 6.034968], [2.828249, 5.918072, 9.075111], [0.061411, 9.794856, -0.04013], [0.112404, 9.783026, 3.014528], [0.114387, 9.785463, 6.034968], [0.116703, 9.808266, 9.047263], [2.716846, 9.900984, 3.001685], [2.722528, 9.902598, 6.034968], [2.717202, 9.895806, 9.073111], [4.273084, 0.051216, 1.501132], [4.29579, 0.057468, 4.526226], [4.299922, 0.062705, 7.548921], [1.588592, 3.884636, 1.504675], [1.608932, 3.893944, 4.526226], [1.599064, 3.8843, 7.544045], [1.517029, 3.78217, 10.428647], [4.115682, 4.008053, 1.544301], [4.114843, 3.992403, 4.526226], [4.114168, 3.990746, 7.512182], [-1.30235, 7.865262, 1.446832], [-1.323788, 7.848258, 4.526226], [-1.332129, 7.860452, 7.543293], [-1.272583, 7.905252, 10.605916], [1.288869, 7.986434, 1.4386], [1.297678, 7.954128, 4.526226], [1.299284, 7.968764, 7.54419], [-1.42487, 11.747193, 1.434157], [-1.413045, 11.827394, 4.526226], [-1.409495, 11.809131, 7.548367], [-1.436029, 11.768386, 10.624887], [2.937794, 4.02347, 0.077226], [2.954567, 4.04051, 3.027349], [2.962351, 4.040322, 6.034968], [2.941183, 4.016311, 8.980173], [-0.121363, 7.799986, 3.000724], [-0.109235, 7.778723, 6.034968], [-0.110736, 7.833103, 9.051487], [1.362458, 1.852517, 1.470118], [1.374997, 1.91109, 4.526226], [1.363312, 1.880428, 7.566699], [1.521448, 9.972225, 1.469798], [1.513877, 9.958215, 4.526226], [1.516352, 9.970189, 7.547284], [1.513042, 9.993647, 10.595264], [4.321183, 1.05558, -0.038168], [4.333849, 1.092499, 3.009111], [4.33982, 1.100389, 6.034968], [4.330589, 1.084165, 9.079476], [-1.462, 10.784348, 3.00034], [-1.459147, 10.781283, 6.034968], [-1.468569, 10.788274, 9.0759], [-0.031744, 4.855087, 1.49896], [-0.02691, 4.808947, 4.526226], [-0.033405, 4.822998, 7.544704], [2.871839, 6.96833, 1.493847], [2.86665, 6.941329, 4.526226], [2.860886, 6.947641, 7.543659], [2.887132, 7.061275, 10.531404], [0.14202, 1.786739, 12.065345], [0.131343, 1.698733, 15.053388], [0.133653, 1.749855, 18.051794], [2.722153, 1.866979, 12.058837], [2.702683, 1.826393, 15.053388], [2.714545, 1.85194, 18.051949], [2.746424, 2.062916, -0.037009], [0.054641, 5.961094, 12.021951], [0.103911, 6.037183, 15.053388], [0.063806, 5.980739, 18.085233], [2.834901, 6.114737, 12.090235], [2.863995, 6.146918, 15.053388], [2.840948, 6.130236, 18.02645], [2.817002, 5.919715, -0.021936], [0.069481, 9.814826, 12.097635], [0.091547, 9.841936, 15.053388], [0.079646, 9.819265, 18.066226], [2.717454, 9.96017, 12.134956], [2.675088, 9.962293, 15.053388], [2.677399, 9.968217, 18.038938], [2.708198, 9.969515, -0.079024], [4.275732, 0.059072, 10.605337], [4.266252, 0.026255, 13.553805], [4.259897, 0.017363, 16.550786], [4.254873, -0.001894, 19.497027], [1.449331, 3.720195, 13.5374], [1.427371, 3.71538, 16.550786], [1.508729, 3.785886, 19.669557], [4.228742, 3.9602, 10.320088], [4.360334, 3.904279, 13.530786], [4.36467, 3.918893, 16.550786], [4.228118, 3.976702, 19.775245], [-1.201717, 7.931988, 13.564362], [-1.204866, 7.962797, 16.550786], [-1.239019, 7.886263, 19.552002], [1.280276, 8.013098, 10.61393], [1.277544, 8.098143, 13.563329], [1.28476, 8.112697, 16.550786], [1.282168, 8.060124, 19.547191], [-1.449356, 11.705447, 13.572062], [-1.460113, 11.672566, 16.550786], [-1.436569, 11.731996, 19.537487], [2.980762, 4.029344, 11.989989], [2.94779, 4.014242, 15.053388], [2.973462, 4.029209, 18.105787], [-0.065605, 7.871167, 12.064928], [-0.046363, 7.925253, 15.053388], [-0.064876, 7.884974, 18.064088], [-0.082668, 7.855096, -0.003423], [1.34406, 1.802549, 10.594254], [1.297126, 1.73489, 13.572278], [1.284866, 1.698968, 16.550786], [1.340766, 1.780346, 19.519828], [1.47711, 10.01445, 13.571304], [1.482055, 10.021408, 16.550786], [1.476964, 9.987783, 19.522425], [4.324494, 1.008102, 12.085765], [4.298935, 0.960659, 15.053388], [4.312057, 0.974874, 18.034318], [-1.478482, 10.761354, 12.085355], [-1.499795, 10.73519, 15.053388], [-1.497621, 10.744027, 18.05747], [-1.48055, 10.75378, -0.033799], [0.009866, 4.878979, 10.513857], [0.050125, 4.950385, 13.558184], [0.045089, 4.967505, 16.550786], [0.010759, 4.904987, 19.603353], [2.913148, 7.198697, 13.557791], [2.918134, 7.202242, 16.550786], [2.892858, 7.087078, 19.584091]]}}, "run_times": ["r²SCAN relaxation of a strained layer in the DFT code, 2 runs (20 atoms): 33 to 49 s each on 16 vCPUs (AMD EPYC).", "r²SCAN bands and permittivity of a strained layer in the DFT code, 2 runs (20 atoms): 90 to 200 s each on 16 vCPUs (AMD EPYC, Intel Xeon).", "r²SCAN, HSE06, dielectric-dependent hybrid and spin–orbit levels of a strained layer in the DFT code, 2 runs (20 atoms): 97 to 144 s each on 16 vCPUs (AMD EPYC).", "r²SCAN relaxation of the superlattice (140 atoms): 109 s on 16 vCPUs (AMD EPYC)."]}